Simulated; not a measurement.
{"formula": "CH6ClNO", "space_group": "Pbcm", "property": "orbital make-up of the electronic states", "method": {"name": "r²SCAN+rVV10, with Löwdin's projections of the states", "program": "our DFT code", "known_error": "In our tests on 61 crystals, our DFT code and VASP agreed within 0.05 eV on a centre and 1 point on a share nine times in ten, but another choice of orbitals often changes a share by 10 to 60% of itself, and typically moves a centre by 0.1 eV, or by 0.3 for an early metal's d and 0.7 for a metal's p."}, "notes": ["Our DFT code projects the states on free atoms' orbitals, made orthogonal by Löwdin's method, and our own script averages over energy, so counts and shares are approximate.", "A shell's centre is the mean energy of the middle 80% of its filled states, over all its element's atoms, and its marks are the means around their 10% and 90% points. Its count includes its share of the bonds, so a formally empty shell has one too.", "Energies are from the valence-band top, and states are counted down to −12 eV. A shell may have gaps between its marks, so its centre is a mean and needn't be a level. Weight in a distant band can pull a mark far out, and the centre too.", "The shares of the highest filled and the lowest empty state are means over any states that are degenerate with them. Those within 0.3 eV can differ, since a flatter band nearby can outweigh that state.", "The rest of the states lies in shells that aren't named, such as most elements' outer s, or in no orbital, as between the atoms.", "The remaining notes are on the crystal's structure and ground state.", "In a crystal of molecules, the gap in r²SCAN+rVV10 was typically 35 to 45% narrower than by G₀W₀ in our tests."], "caution": "Some of these results are doubtful; see the notes after them.", "structure": {"cell": {"a": 7.587, "b": 8.61, "c": 5.93}, "sites": [["C", "4d", 0.1677, 0.1172, 0.25], ["H", "4d", 0.1872, 0.7504, 0.25], ["H", "4d", 0.2715, 0.2046, 0.25], ["H", "8e", 0.0872, 0.1257, 0.0987], ["H", "8e", 0.3277, 0.5497, 0.6046], ["O", "4d", 0.1189, 0.8501, 0.25], ["N", "4d", 0.2524, 0.9641, 0.25], ["Cl", "4d", 0.3574, 0.576, 0.25]], "relaxed_in": "r²SCAN+rVV10", "starting_structure": "a measured one from the Crystallography Open Database"}, "values": {"filled_shells": {"C 2p": {"electrons_per_atom": 3.1, "centre_eV": -4.52, "lower_mark_eV": -7.5, "upper_mark_eV": -3.6}, "H 1s": {"electrons_per_atom": 0.6, "centre_eV": -6.04, "lower_mark_eV": -11.4, "upper_mark_eV": -3.2}, "O 2p": {"electrons_per_atom": 4.6, "centre_eV": -3.9, "lower_mark_eV": -8.7, "upper_mark_eV": -1.1}, "N 2p": {"electrons_per_atom": 3.4, "centre_eV": -7.73, "lower_mark_eV": -10.5, "upper_mark_eV": -3.5}, "Cl 3p": {"electrons_per_atom": 5.7, "centre_eV": -0.63, "lower_mark_eV": -1.6, "upper_mark_eV": -0.3}}, "shares_within_0.3_eV_of_the_valence_band_top_percent": {"Cl 3p": 76, "O 2p": 14, "N 2p": 7, "H 1s": 1, "C 2p": 1, "the rest": 1}, "shares_within_0.3_eV_of_the_conduction_band_bottom_percent": {"H 1s": 49, "C 2p": 7, "N 2p": 5, "O 2p": 1, "Cl 3p": 1, "the rest": 37}, "shares_of_the_highest_filled_state_percent": {"Cl 3p": 75, "O 2p": 14, "N 2p": 8, "H 1s": 1, "C 2p": 1, "the rest": 1}, "shares_of_the_lowest_empty_state_percent": {"H 1s": 51, "C 2p": 7, "N 2p": 3, "O 2p": 1, "the rest": 38}}, "ground_state": {"method": "r²SCAN+rVV10", "program": "our DFT code", "energy_above_hull_meV_per_atom": 302, "magnetic_order": "none"}, "notes_on_the_results": {"notes": ["What a shell has below the lowest energy that is counted, as in the 2s bands of N, O and F, is left out, so its count can be short. That limit may run through a band here, so the marks and centres of H 1s and N 2p may depend on it.", "The remaining notes are on the crystal's structure and ground state.", "Its volume ends 5% smaller than in the measured structure from which it began. The calculation leaves out thermal and zero-point expansion."]}, "run_times": {"this_property": ["Our DFT code, r²SCAN+rVV10 single point with density of states (40 atoms, 60 k-points, 560-point k-mesh for the density of states): 58 s on 16 vCPUs (Intel Xeon)."]}}